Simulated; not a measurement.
{"formula": "Nd2W2O9", "space_group": "P2_1/c", "property": "effective masses", "method": {"name": "r²SCAN without spin–orbit coupling or phonons, as the bare bands' conductivity masses, averaged over each edge's carriers at 300 K", "program": "Our DFT code and BoltzTraP2 26.3.1"}, "notes": ["A carrier's mass is the harmonic mean over directions.", "The distance to the next band is the least at one k-point, among the states within 0.1 eV of the edge.", "Spin–orbit coupling on its heavy atoms can change the masses markedly.", "Real 4f levels, which are left out, can lie within the gap, and then take the place of a band edge.", "Coordinates of k are in the reciprocal axes of the conventional cell.", "The remaining notes are on the crystal's structure and ground state.", "Nd is calculated as trivalent, with its 4f electrons held in the core, so their moment and levels are left out. Its PAW file is pslibrary's, regenerated with an added f projector that was set by agreement with VASP.", "The gap in r²SCAN is usually too narrow, but the 4f levels that are left out, above all Pr's and Tb's, can really lie inside a wide gap, and make the real one narrower still.", "The ground state's values with spin–orbit coupling are our DFT code's without it, plus the changes that VASP finds in r²SCAN, since our DFT code can't add it with our PAW files that hold 4f electrons in the core."], "caution": "Some of these results are doubtful; see the notes after them.", "structure": {"cell": {"a": 7.654, "b": 9.885, "c": 9.273, "beta": 107.41}, "sites": [["Nd", "4e", 0.2172, 0.046, 0.4277], ["Nd", "4e", 0.2723, 0.0539, 0.8456], ["W", "4e", 0.0751, 0.7251, 0.4638], ["W", "4e", 0.4295, 0.7472, 0.263], ["O", "4e", 0.0065, 0.0964, 0.1769], ["O", "4e", 0.0532, 0.1059, 0.6068], ["O", "4e", 0.0884, 0.2093, 0.9286], ["O", "4e", 0.2381, 0.6349, 0.1419], ["O", "4e", 0.2412, 0.6893, 0.8609], ["O", "4e", 0.2705, 0.6226, 0.5776], ["O", "4e", 0.4004, 0.2178, 0.3374], ["O", "4e", 0.4544, 0.0911, 0.658], ["O", "4e", 0.4887, 0.1203, 0.0947]], "relaxed_in": "r²SCAN", "starting_structure": "a measured one from the Crystallography Open Database"}, "values": {"electron_mass_mₑ": 4.0, "electron_masses_by_direction_mₑ": {"along c": 1.6, "normal to the bc plane": 14, "along b": 20}, "electron_density_of_states_mass_mₑ": 10, "effective_density_of_conduction_states_at_300_K_per_cm3": 8.4e+20, "conduction_bottom_at": "Γ", "distance_to_the_next_conduction_band_eV": 0.0, "hole_mass_mₑ": 5.1, "hole_masses_by_direction_mₑ": {"at 18° from c": 2.2, "at 18° from the normal to the bc plane": 10, "along b": 26}, "hole_density_of_states_mass_mₑ": 9.8, "effective_density_of_valence_states_at_300_K_per_cm3": 7.7e+20, "valence_top_at": "zone-boundary point k = (0, 0.5, 0)", "distance_to_the_next_valence_band_eV": 0.0}, "ground_state": {"method": "r²SCAN", "program": "our DFT code", "energy_above_hull_meV_per_atom": 0, "magnetic_order_without_4f_moments": "none"}, "notes_on_the_results": {"notes": ["The valence band comes within 0.02 eV of its top at Γ too.", "Two bands meet at the valence top, to within 5 meV."], "on_the_method": {"known_error": "We have no test on bands as narrow as its electrons' and holes', whose masses depend strongly on the functional, and whose real carriers often hop as small polarons."}}, "run_times": {"this_property": ["Our DFT code, r²SCAN single point with band energies, 6 runs (52 atoms, 16 k-points): from 15 s (bands at 2 k-points) to 2.2 min (bands at 320 k-points) on 16 vCPUs (AMD EPYC), summing to 7.5 min.", "BoltzTraP2, band interpolation and Boltzmann transport (52 atoms, 20 bands, 439 irreducible k-points): 7 s on 4 vCPUs (AMD EPYC).", "Together these used 2.0 vCPU-hours."]}}